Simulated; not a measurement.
{"formula": "ScTi2Sn", "space_group": "Cmcm", "property": "surface energy and work function", "of": {"face": "(1 1 0)", "terminations": ["Ti, with Ti at 0.41 Å and Sc at 0.95 Å beneath it as cut", "Sc, with Sn at 0.61 Å beneath it as cut"]}, "method": {"name": "r²SCAN on a slab", "program": "dft", "known_error": "In our r²SCAN tests, work functions were 0.2 eV too low on average and up to 0.7 (37 faces of 16 crystals), and five elements' mean surface energies within 21% of measurement; compounds' are untested."}, "notes": ["The surface stress is rough: in our test on one face of a metal, it went from 0.8 to 1.9 N/m with the mesh and the thickness.", "The cut breaks 14.6 Ti–Ti (2.83 to 2.89 Å), 9.7 Sc–Sn (2.94 Å), 9.7 Sc–Ti (3.39 to 3.41 Å) and 4.9 Ti–Sn (2.96 Å) bonds per nm², for the two new faces together.", "The slab's two sides differ, so its energy and stress are their means, and any pair of numbers is in the order of the terminations.", "The slab is bare and stoichiometric. A learned potential (PET-OMat) chose its cut and starting positions, from which r²SCAN relaxed it, with its middle held. A reconstruction may have been missed, and no other thickness was tried.", "The values leave out spin–orbit coupling."], "values": {"mean_surface_energy_J_per_m2": 1.9, "work_function_eV": [3.54, 3.3], "mean_tensile_surface_stress_averaged_over_directions_N_per_m": 0.5, "outer_atoms_move_out_from_slab_middle_A": [{"Ti": -0.23}, {"Sc": -0.36}]}, "structure": {"cell": {"a": 4.087, "b": 19.675, "c": 4.085}, "sites": [["Sc", "4c", 0, 0.188, 0.25], ["Ti", "4c", 0, 0.5492, 0.25], ["Ti", "4c", 0, 0.9494, 0.25], ["Sn", "4c", 0, 0.3409, 0.25]], "relaxed_in": "r²SCAN", "starting_structure": "a calculated one from the Alexandria database", "slab": {"atoms": 24, "thickness_A": 12.0, "surface_cell": {"a": 4.08, "b": 10.05, "gamma": 90.0}}}, "ground_state": {"method": "r²SCAN", "program": "dft", "energy_above_hull_meV_per_atom": 0, "magnetic_order": "none"}, "notes_on_the_results": {"notes": ["Another cut of this face gives 1.92 J/m², as the mean of its two sides."]}, "run_times": {"this_property": ["The learned potential PET-OMat, first guess at the structure, which DFT may not use (8 atoms): 13 s on 4 vCPUs (Intel Xeon).", "The learned potential PET-OMat, screening and relaxations of candidate slabs, 3 runs (at most 112 atoms): from 31 s (1 face) to 1.9 min (14 faces) on 16 vCPUs (AMD EPYC), summing to 3.1 min.", "r²SCAN relaxation in a fixed cell, 3 runs (cell with vacuum): from 70 s (16 atoms, 81 k-points, 5 steps) to 5.5 min (24 atoms, 36 k-points, 7 steps) on 4 vCPUs (Intel Xeon), summing to 9.1 min.", "r²SCAN relaxation in a fixed cell (24 atoms, 36 k-points, cell with vacuum, 5 steps): 1.7 min on 16 vCPUs (Intel Xeon).", "r²SCAN single point, 5 runs: from 44 s (8 atoms, 1,372 k-points) to 4.3 min (24 atoms, 84 k-points, cell with vacuum) on 4 vCPUs, summing to 10 min.", "r²SCAN single point, 2 runs: 12 s (8 atoms, 1,428 k-points) and 97 s (24 atoms, 84 k-points, cell with vacuum) on 16 vCPUs.", "Together these used 3.1 vCPU-hours.", "These runs were for 4 cuts of its faces together."]}}